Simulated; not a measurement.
{"formula": "Cs2AgInCl6", "space_group": "Fm-3m", "property": "an insulator's optical gap, which is its quasiparticle gap less the exciton's binding", "method": {"name": "G₀W₀ with the Bethe–Salpeter equation, starting from the crystal as relaxed in r²SCAN+rVV10", "program": "dft", "as_run": ["Optical gap by G₀W₀ and the Bethe–Salpeter equation, in the DFT code, from r²SCAN's states on its structure from r²SCAN+rVV10. Spin–orbit coupling, phonons and the ions' screening are left out."], "by_quantity": ["optical gap: G₀W₀ and the Bethe–Salpeter equation, for the lowest exciton, which may be dark or indirect"], "in_general": "The lowest singlet exciton's binding energy is taken off G₀W₀'s gap from r²SCAN. Spin–orbit coupling, phonons and the ions' screening are left out. The result missed 45 measured optical gaps above 3 eV by 0.4 eV on average, against HSE06's 0.8. It averaged 0.3 eV too low above 5 eV. Those tests extrapolated the basis, where this calculation takes the DFT code's correction for it, and their errors needn't hold where compact d or f levels form a band edge. The DFT code calculates the quasiparticle levels and solves the equation. Our own scripts extrapolate both in k-points, apply the DFT code's correction for the incomplete basis, subtract the binding from the gap, and use the Wannier–Mott formula for an exciton that is too wide.", "caveats": ["No parameter was fitted to measurement, but r²SCAN is G₀W₀'s usual start here because it came nearest to measured gaps in tests, which may have included this crystal."]}, "notes": ["Optical gap by G₀W₀ and the Bethe–Salpeter equation, in the DFT code, from r²SCAN's states on its structure from r²SCAN+rVV10. Spin–orbit coupling, phonons and the ions' screening are left out."], "caution": "Some of these results are doubtful; see the notes after them.", "structure": {"cell": {"a": 10.423}, "sites": [["Cs", "8c", 0.25, 0.25, 0.25], ["Ag", "4a", 0, 0, 0], ["In", "4b", 0.5, 0.5, 0.5], ["Cl", "24e", 0.2576, 0, 0]], "relaxed_in": "r²SCAN+rVV10", "starting_structure": "a measured one from the Crystallography Open Database"}, "values": {"optical_gap_by_G₀W₀_and_the_Bethe–Salpeter_equation_in_eV": 3.05, "energy_of_the_lowest_direct_exciton_by_G₀W₀_and_the_Bethe–Salpeter_equation_in_eV": 3.05, "excess_of_the_least_direct_gap_over_the_band_gap_by_G₀W₀_before_the_exciton_in_eV": 0, "binding_energy_of_the_exciton_that_the_optical_gap_counts_in_eV": 0.31, "band_gap_by_G₀W₀_before_the_exciton_in_eV": 3.36, "is_found_to_have_a_dark_or_weak_lowest_exciton_with_no_bright_line_within_0.4_eV_(counted_as_no_if_its_brightness_isn't_calculated)": false}, "notes_on_the_results": {"notes": ["Band gap by G₀W₀: 3.36 eV, direct, at Γ. Other k-points, in another valley or along a flat band, lie so near an edge in energy that whether the gap is direct is too close to tell. Taken at face value, the valence band is 0.01 eV lower at X than at Γ.", "On r²SCAN's bands, all moved by one shift, the equation binds the lowest singlet exciton by 0.31 eV below the least direct gap, with an electronic permittivity of 3.18 in the random-phase approximation, after numerical corrections to the 0.35 and 0.32 eV that meshes of 216 and 343 k-points give. G₀W₀'s own levels, by a run on a coarse mesh, hardly change that.", "The lowest singlet (2 states alike) is dark, with an oscillator strength under 0.0001 per nm³. It sets the optical gap all the same, since it can still absorb a little, by itself or with a phonon. No bright line lies below the direct gap.", "Optical gap: 3.05 eV, with a numerical error of about 0.25 eV. That error's share from the basis isn't measured for this crystal, but is taken as 40% of G₀W₀'s correction for it, and at least 0.25 eV.", "The compact d levels of Ag converge very slowly with the basis in GW, so where they form a band edge, the gap rests on the DFT code's correction for that basis, and may be off by a few tenths of an eV. Spin–orbit coupling changes r²SCAN's gap by under 0.02 eV, which isn't included."], "on_the_method": {"caveats": ["The compact d levels of Ag converge very slowly with the basis in GW, so where they form a band edge, the gap rests on the DFT code's correction for that basis, and may be off by a few tenths of an eV."], "uncertainty_of_the_calculation": {"optical gap": "0.25 eV"}}}, "run_times": {"this_calculation": ["G₀W₀@r²SCAN quasiparticle energies with their ground state, 2 runs (10 atoms, 689 bands, 100 eV screening cutoff): 14 s (2×2×2 k-mesh) and 15 s (16 k-points) on 4 vCPUs (Intel Xeon).", "G₀W₀@r²SCAN quasiparticle energies without the basis correction, with their ground state (10 atoms, 16 k-points, 689 bands, 100 eV screening cutoff): 21 s on 4 vCPUs (AMD EPYC).", "G₀W₀@r²SCAN quasiparticle energies with the basis correction, with their ground state (10 atoms, 16 k-points, 384 bands, 101 eV screening cutoff): 19 s on 4 vCPUs (AMD EPYC).", "r²SCAN+rVV10 single point with band energies (10 atoms, 3×3×3 k-mesh, bands at 1 k-point): 13 s on 4 vCPUs (AMD EPYC).", "r²SCAN single point, 2 runs (10 atoms): 6 s (3×3×3 k-mesh) and 8 s (5×5×5 k-mesh) on 4 vCPUs (Intel Xeon).", "r²SCAN single point with band energies, 4 runs (10 atoms): from 5 s (3×3×3 k-mesh, bands at 2 k-points) to 16 s (5×5×5 k-mesh, bands at 53 k-points) on 4 vCPUs, summing to 37 s.", "r²SCAN DFPT permittivity and Born charges with their ground state (10 atoms, 5×5×5 k-mesh): 31 s on 16 vCPUs (AMD EPYC).", "BSE@r²SCAN singlet and triplet excitons with their ground state and RPA screening, 5 runs (10 atoms): from 10 s (16 k-points, 11 valence and 1 conduction band, 227 empty bands in the screening, 50 eV screening cutoff) to 7.0 min (7×7×7 k-mesh, 11 valence and 1 conduction band, 227 empty bands in the screening, 50 eV screening cutoff) on 16 vCPUs, summing to 11 min.", "BSE@G₀W₀@r²SCAN singlet exciton with its quasiparticle energies and ground state (10 atoms, 16 k-points, 11 valence and 1 conduction band, 643 empty bands in the screening, 100 eV screening cutoff): 55 s on 16 vCPUs (AMD EPYC).", "r²SCAN+SOC single point with band energies (10 atoms, 3×3×3 k-mesh, with a search for the band edges over many further k-points): 10 s on 16 vCPUs (Intel Xeon).", "Together these used 3.6 vCPU-hours."]}}